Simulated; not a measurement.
{"formula": "BaZrN2", "space_group": "P4/nmm", "property": "point defect", "of": {"defect": "S on N's site", "site": ["N", "2c", 0.25, 0.25, 0.6755]}, "method": {"name": "HSE06 supercell at one k-point, with the atoms held where r²SCAN left them after a search in PBEsol, and corrected for its size", "program": "VASP 6.6.1, with our DFT code for the band gap and the permittivities, and pydefect 0.10.1 for the correction", "known_error": "Twenty donors' levels were 0.13 eV from measured ones on average, but the eight deeper than 0.1 eV were 0.3 off and the worst 1.2."}, "notes": ["Only the nearest neighbours are listed, so longer bonds may be left out.", "A shallow level's depth isn't the hybrid's own, since the model takes its mass and permittivity from the study in r²SCAN.", "The remaining notes are on the crystal's structure and ground state.", "The gap in r²SCAN is typically 20 to 30% too narrow, by our tests."], "caution": "Some of these results are doubtful; see the notes after them.", "values": {"host_band_gap_eV": 2.07, "stable_charges": [1, 0], "transition_levels": [{"charges": "+1/0", "above_valence_band_eV": 2.07, "below_conduction_band_eV": 0.0, "kind": "shallow donor"}]}, "structure": {"origin_choice": 2, "cell": {"a": 4.17, "c": 8.404}, "sites": [["Ba", "2c", 0.25, 0.25, 0.3481], ["Zr", "2c", 0.25, 0.25, 0.9124], ["N", "2a", 0.75, 0.25, 0], ["N", "2c", 0.25, 0.25, 0.6755]], "relaxed_in": "r²SCAN", "starting_structure": "a calculated one from the Materials Project"}, "ground_state": {"method": "r²SCAN", "program": "our DFT code", "energy_above_hull_meV_per_atom": 0, "magnetic_order": "none"}, "notes_on_the_results": {"notes": ["Charges from +1 to −1 were calculated, in a supercell of 64 atoms whose images lie 11.8 Å apart. There, at one mean-value k-point, away from Γ, VASP relaxed eight defect structures with PBEsol, and then, with r²SCAN, the best at each charge that the defect held. A relaxation stops, often at its first step in the second functional, once it is predicted to gain under 4 meV more in the first or 8 meV in the second, and that gain is counted. One that runs out of steps may have up to 50 meV left. The size correction (after Kumagai and Oba) uses a static permittivity of 22 to 34 by axis. Of two sites it is on the one that is lowest at a charge of +1, by 2.51 eV in PBEsol. Its other charges were started only there, and on another site its levels may differ.", "VASP then ran HSE06 on two of the defect's structures and on the perfect cell, with the atoms held. Those are the states that were stable in r²SCAN or might become so, and the hybrid hasn't tested any other charge. The valence-band top is the perfect cell's highest level, moved by r²SCAN's step from its k-point to the true top, and the gap of 2.1 eV is HSE06's by our DFT code.", "As the Fermi level rises through the gap, the defect's charge goes from +1 to 0. (+1/0) is shallow: no deeper state of its electron was found, and a hydrogen-like model with a calculated band mass of 0.33 free-electron masses binds it by under 0.01 eV. No negative state was found to be stable in the gap.", "Counting from the valence-band top, the study from r²SCAN's energies, in the same gap, has (+1/0) shallow, under 0.01 eV from the conduction-band bottom by a hydrogen-like model.", "At a charge of +1, it has 1 Zr at 2.43 Å and 5 Ba at 2.92 to 3.11 Å, where N had 1 Zr at 1.99 Å and 5 Ba at 2.75 to 2.96 Å.", "In HSE06 some of the charge is in a band at a charge of 0, so that state is left out.", "At a charge of −1 the extra electrons spread widely from each of the search's usual starting structures that settled in PBEsol, whose conduction band lies too low. So three distorted starting structures were relaxed again at a k-point where that band lies 0.87 eV higher. None gave a settled structure with those electrons localised in the gap. A DX centre isn't ruled out.", "These further numbers aren't settled. A state at a charge of 0 isn't counted, since some of the charge is in a band. If it is counted, then by HSE06's own states, at +1 and 0, (+1/0) lies 0.17 eV inside the conduction band. The energy of so spread an electron depends on the cell. At its one k-point, the perfect crystal's lowest empty level lies 0.47 eV above the conduction-band bottom, and the electron gains up to 0.11 eV by exchange with itself.", "The remaining notes are on the crystal's structure and ground state.", "Learned potentials relaxed some other structures of this formula and put them higher, and DFT didn't calculate them, so one may still be lower."]}, "run_times": {"this_property": ["Our DFT code, r²SCAN single point (8 atoms, 64 k-points): 3 s on 4 vCPUs (Intel Xeon 6975P-C).", "Our DFT code, HSE06 single point with band energies (8 atoms, 128 k-points, bands at 1 k-point): 24 s on 16 vCPUs (AMD EPYC).", "Our DFT code, r²SCAN single point with band energies (8 atoms, 128 k-points, bands at 4 k-points): 4 s on 4 vCPUs (Intel Xeon 6975P-C).", "Our DFT code, r²SCAN DFPT Γ-point phonons, permittivity and Born charges with their ground state (8 atoms, 144 k-points, further k-points of its own for the field's response): 68 s on 4 vCPUs (Intel Xeon 6975P-C).", "pydefect, finite-size charge corrections, 8 runs: 2 to 4 s each on 4 vCPUs, summing to 21 s.", "Its runs, timed or not, include those on the perfect crystal, and the semilocal search for the defect's structures."]}}